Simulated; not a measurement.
{"formula": "Gd3CoAlS7", "space_group": "P6_3", "property": "lattice thermal conductivity", "of": {"temperature_K": 300}, "method": {"name": "harmonic phonons by finite displacements in r²SCAN", "program": "The DFT code for the forces and phonopy 4.13 for the interpolation, with our own scripts for the force constants and sums"}, "notes": ["Its magnetic state has less symmetry than its space group, as has any distortion that comes with it, which can split modes, and where it makes two kinds of one named point, the softer is listed.", "The remaining notes are on the crystal's structure and ground state.", "r²SCAN can choose the wrong magnetic order, or give one to a crystal that really has none."], "caution": "Some of these results are doubtful; see the notes after them.", "structure": {"cell": {"a": 9.683, "c": 6.156}, "sites": [["Gd", "6c", 0.154, 0.377, 0], ["Co", "2a", 0, 0, 0.3243], ["Al", "2b", "1/3", "2/3", 0.4249], ["S", "2b", "1/3", "2/3", 0.7867], ["S", "6c", 0.0919, 0.5698, 0.2732], ["S", "6c", 0.0998, 0.2334, 0.5886]], "relaxed_in": "r²SCAN", "starting_structure": "a calculated one from the Open Quantum Materials Database"}, "values": {"conductivity_W_per_m_K": null}, "ground_state": {"method": "r²SCAN", "program": "dft", "energy_above_hull_meV_per_atom": 21, "magnetic_order": "ferrimagnetic", "kind_of_order_is_decided_in_this_method": false}, "notes_on_the_results": {"notes": ["No conductivity was calculated, since the Boltzmann equation needs every phonon to be real.", "Harmonic force constants are symmetric, but those from this crystal's frozen waves depart from that by up to 0.85 eV/Å², where under 0.01 is usual. So the waves' forces are unsound, perhaps because the electrons didn't keep one state as the atoms moved, and they don't show whether the crystal would distort. None of the spectrum's numbers counts as a value.", "There are imaginary modes at 4 of the 8 wavevectors that were calculated. The lowest calculated mode is 286i cm⁻¹ at M. It has 45% of its kinetic energy on Co, 30% on S and 23% on Gd. Co moves furthest.", "In a magnet with a gap, an imaginary mode of over half the spectrum's highest frequency may mean that the electrons' calculated state is itself unstable, or nearly so, to another order of charges or orbitals. Its size may then be far off, and it needn't show that the real crystal distorts.", "The remaining notes are on the crystal's structure and ground state.", "The magnetic order is undecided, since the lowest states are too close to rank with confidence.", "In its magnetic order, a distortion shifts atoms by up to 0.02 Å, which is averaged out in the structure that is given.", "Without a U, the gap in r²SCAN of a compound with moments on an open d shell can be several times too narrow."], "on_the_method": {"known_error": "This calculation's forces are unsound, so the errors that the method had in our tests don't apply to it."}}, "run_times": {"this_property": ["r²SCAN single point, 325 runs (spin-polarised): from 1.7 min (24 atoms, 128 k-points) to 22 min (48 atoms, 64 k-points) on 16 vCPUs, summing to 53 h.", "PBEsol+U single point, 4 runs (24 atoms, spin-polarised): from 34 s (12 k-points, light settings) to 62 s (24 k-points) on 4 vCPUs (AMD EPYC), summing to 3.2 min.", "PBEsol+U single point (24 atoms, 96 k-points, spin-polarised): 75 s on 16 vCPUs (AMD EPYC).", "PBEsol+U search for the lowest filling of the orbitals, 2 runs (24 atoms, spin-polarised, light settings): 62 s (8 k-points) and 5.4 min (9 k-points) on 4 vCPUs (AMD EPYC).", "PBEsol+U relaxation, 3 runs (24 atoms, spin-polarised): from 43 s (24 k-points, 6 steps) to 96 s (45 k-points, 5 steps) on 16 vCPUs (AMD EPYC), summing to 3.8 min.", "PBEsol+U single point with band energies, 3 runs (24 atoms, 96 k-points, spin-polarised): from 95 s (bands at 45 k-points) to 2.6 min (bands at 185 k-points) on 16 vCPUs (AMD EPYC), summing to 5.8 min.", "PBEsol+U DFPT permittivity and Born charges with their ground state (24 atoms, 60 k-points, 288-point k-mesh for the field's response in a reduced basis, spin-polarised): 17 min on 32 vCPUs (Intel Xeon).", "phonopy, phonon spectrum and thermal properties from given force constants (24 atoms): 6 s on 4 vCPUs (AMD EPYC).", "phonopy, phonon density of states from given force constants (24 atoms): 3 s on 4 vCPUs (AMD EPYC).", "Together these used 862 vCPU-hours."]}}